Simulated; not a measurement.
{"material": "amorphous SiO₂/largely crystalline HfO₂ with an oxide layer of 75% Sn and 25% Mo", "family": "dipole layers between amorphous silica and largely crystalline hafnia", "design": {"dopant": "Sn", "codopant": "Mo", "share": 25}, "added_cations_1e14_per_cm2": {"Mo": 1.81, "Sn": 5.44}, "method": "Learned potentials made this structure. NEP89 quenched the two films, and PET-MAD relaxed them, and then, with every mass set to 25 u, melted the middle of the stack at 5000 K, held it at 3200 K for 4.5 ps, cooled it to 1400 K in 9 ps and then to 100 K, and relaxed it. r²SCAN at 500 eV (PAW, Γ point, dipole correction) then relaxed it for up to 12 steps, towards 0.12 eV/Å. Atoms tagged 0 stayed where the potentials put them, and those tagged 2 moved as one body. The undoped stacks' and crystalline oxides' values were calculated beforehand in the DFT code, with the same PAW files. A threshold shift is the vacuum step of a blank, which is the same stack with a layer of HfO₂, less this stack's.", "check_against_measurements": "This method missed its check: for six elements, differences between mean shifts were 0.32 V off, where 0.25 was allowed and predicting no change gives 0.44. That supports a large change's direction, and not its size. The other quantities are unchecked. No measured shift was compared for Mo. No measured shift was compared for Sn.", "limits": "There is no silicon channel, gate metal or fixed charge, and the layer was put at the interface by hand. The potentials have no explicit long-range electrostatics. PET-MAD's energies favour large dipoles more than r²SCAN's do, so it probably exaggerates differences between layers. The slab's free faces can set its gap. The melt's height is fixed by an assumed volume for each oxide, which the added thickness mostly repeats.", "note": "This is one small glass. Its step scatters from glass to glass by 0.6 to 1.2 V, depending on the layer, so only the mean of many is a prediction. A state's shares are as the DFT code divides it among the atoms, and another division would give other shares.", "zero_of_the_shifts": "The blank only adds HfO₂ to HfO₂, which should shift nothing, yet its vacuum step lies 0.26 ± 0.05 V from that of the stack with no layer, for an unknown cause. So the zero of these shifts is unsure by about that much, and those from the blank were mostly more negative than the measured ones. This layer's mean shift is negative from the blank and positive from the stack with no layer, so the calculation doesn't show which way it moves a threshold.", "threshold_shift_of_all_cells_V": {"mean": -0.128, "standard_error": 0.074, "cells": 120, "mean_from_the_stack_with_no_layer": 0.146}, "left_out_of_the_mean_because": "the gap was under 0.2 eV", "r2SCAN": {"vacuum_step_hafnia_less_silica_eV": -2.535, "slab_gap_eV": 0.147, "highest_filled_state_shares": {"O": 0.93, "Si": 0.05, "Hf": 0.0, "Mo": 0.0, "Sn": 0.01}, "lowest_empty_state_shares": {"O": 0.56, "Si": 0.01, "Hf": 0.03, "Mo": 0.09, "Sn": 0.31}, "threshold_shift_V": 1.364, "largest_force_left_eV_per_angstrom": 0.109, "dopants": {"Mo": {"effective_coordination_number": 3.8, "oxygen_bond_angstrom": 1.773, "share_of_its_oxygens_on_Si": 0.0, "share_of_its_oxygens_on_Hf": 0.38}, "Sn": {"effective_coordination_number": 5.27, "oxygen_bond_angstrom": 2.06, "share_of_its_oxygens_on_Si": 0.04, "share_of_its_oxygens_on_Hf": 0.65}}, "Si_O_Si_bridges": 47, "oxygens_on_one_Si": 2, "O_O_bonds": 0}, "structure_from_the_learned_potentials": {"cell_angstrom": [10.5, 10.5, 30.0], "elements": "O O O O O Si Si O O O O O O O Si O O Si O O O Si Si Si Si O O Si O O O Si O Si O O O O O O O Si O O O Si O Si O O Si Si O O Si O Si O O Si Si O O O Si O Si O O Si O Si Hf Hf Hf Hf Hf O O O O Hf O O Hf O Hf Hf Hf O O O O Hf O Hf O O O O O O O O O O O O O O O Hf Hf O Hf O Hf O O O Hf O Hf O O O O Hf O Hf O Hf Hf Hf O O O O O O O O O Hf Mo O O Sn O O Sn O O O Sn O O O O Sn Sn O O Mo O Sn O O O O", "tags": "11101111001111100001111010001011000001101101100001000001001011000110000121212121212221212211122211122221221121121221221211112211111121221221221111111111111111111111111111", "positions_angstrom": [[9.467, 8.76, 15.223], [2.347, 7.525, 10.477], [2.169, 4.574, 10.185], [6.349, 4.383, 5.914], [6.914, 9.006, 9.328], [3.168, 7.253, 11.844], [1.91, 4.497, 11.776], [4.754, 7.148, 11.555], [3.03, 7.819, 6.267], [0.044, 4.913, 8.645], [10.377, 0.247, 10.175], [8.071, 3.499, 12.352], [9.032, 9.698, 12.222], [6.279, 5.147, 11.681], [2.627, 10.082, 12.166], [4.617, 9.996, 6.435], [5.6, 1.878, 5.921], [1.66, 4.864, 8.701], [2.139, 3.711, 7.669], [2.457, 5.896, 12.427], [7.418, 7.566, 11.621], [6.591, 3.584, 11.593], [2.468, 8.836, 9.535], [7.954, 4.515, 6.179], [6.206, 6.636, 11.045], [3.749, 8.804, 8.616], [10.024, 2.492, 7.6], [2.183, 3.877, 6.048], [6.566, 2.952, 10.099], [4.959, 3.397, 7.994], [1.084, 10.351, 12.585], [9.563, 3.206, 11.663], [3.728, 3.622, 5.618], [8.817, 10.15, 6.315], [9.662, 0.844, 5.583], [1.021, 2.878, 5.453], [1.15, 9.013, 8.613], [5.452, 2.788, 12.466], [6.356, 6.432, 9.453], [2.187, 6.271, 8.106], [0.302, 4.211, 12.056], [4.001, 2.227, 11.903], [5.723, 0.973, 8.393], [9.593, 8.316, 10.074], [2.677, 10.076, 10.55], [6.803, 7.678, 8.466], [1.872, 5.429, 5.639], [10.202, 9.527, 9.097], [5.679, 7.827, 7.297], [3.633, 0.792, 12.588], [5.149, 3.364, 6.366], [10.038, 2.383, 5.972], [9.385, 9.998, 7.816], [8.171, 4.303, 7.794], [5.798, 0.552, 6.811], [4.152, 2.137, 10.278], [9.48, 3.697, 8.542], [8.848, 3.365, 5.432], [9.892, 1.749, 12.238], [4.233, 8.568, 7.101], [8.912, 8.184, 11.544], [9.296, 3.201, 10.072], [7.244, 10.468, 6.431], [8.555, 5.945, 5.662], [9.135, 7.288, 6.381], [2.792, 3.241, 12.292], [5.343, 2.34, 9.176], [8.223, 7.359, 7.74], [0.26, 7.228, 6.559], [1.817, 6.752, 6.595], [8.934, 8.699, 5.58], [10.228, 0.246, 11.793], [0.993, 1.371, 24.131], [5.409, 4.857, 20.497], [3.588, 3.122, 23.046], [0.111, 8.278, 20.46], [8.836, 6.621, 23.023], [3.442, 3.305, 17.073], [2.472, 4.87, 22.751], [9.455, 5.089, 18.765], [7.716, 4.872, 22.739], [7.436, 3.455, 15.241], [4.959, 3.126, 24.52], [7.401, 10.116, 24.556], [6.253, 1.37, 24.143], [9.136, 10.135, 20.802], [3.589, 6.623, 23.044], [7.902, 3.092, 19.147], [8.834, 10.121, 23.022], [2.145, 3.119, 24.568], [8.856, 10.113, 17.335], [1.241, 6.624, 20.693], [3.898, 6.658, 20.877], [6.253, 4.871, 24.14], [10.203, 3.121, 24.498], [0.998, 4.869, 24.133], [1.159, 10.095, 20.413], [9.514, 1.656, 18.795], [4.006, 1.224, 18.899], [4.998, 1.378, 22.561], [4.998, 8.372, 22.56], [7.402, 6.621, 24.554], [2.144, 6.622, 24.56], [5.04, 6.89, 15.974], [7.718, 8.371, 22.736], [10.245, 1.375, 22.542], [6.42, 6.667, 20.708], [8.297, 3.412, 17.02], [10.246, 8.375, 22.543], [9.32, 8.217, 18.87], [7.136, 1.56, 14.973], [6.255, 8.369, 24.138], [7.848, 6.647, 19.253], [7.401, 3.122, 24.556], [0.997, 8.372, 24.131], [4.171, 4.92, 18.97], [3.586, 10.124, 23.043], [4.957, 10.124, 24.515], [6.377, 10.113, 20.7], [2.143, 10.122, 24.564], [2.684, 10.128, 19.072], [9.153, 6.617, 20.876], [5.314, 1.335, 20.433], [3.818, 10.098, 20.884], [10.204, 6.622, 24.498], [4.957, 6.623, 24.52], [9.142, 3.181, 20.812], [5.236, 8.394, 20.44], [0.024, 6.666, 16.213], [2.749, 6.557, 19.133], [7.358, 6.931, 14.333], [0.176, 4.852, 20.471], [8.834, 3.122, 23.023], [0.156, 1.469, 20.478], [2.47, 1.374, 22.748], [10.246, 4.87, 22.545], [6.89, 1.328, 18.883], [2.472, 8.375, 22.75], [4.996, 4.876, 22.56], [3.003, 8.604, 12.768], [10.201, 10.127, 24.497], [7.717, 1.371, 22.745], [9.819, 7.187, 12.527], [7.883, 10.074, 19.21], [6.637, 7.508, 15.856], [7.754, 6.779, 17.055], [0.762, 3.34, 16.755], [10.427, 8.587, 17.131], [6.664, 9.304, 15.713], [9.862, 1.266, 15.353], [2.853, 3.166, 19.077], [1.22, 10.166, 17.194], [2.941, 6.102, 17.071], [1.211, 3.113, 20.791], [9.959, 4.756, 16.833], [9.064, 4.893, 14.952], [3.875, 8.43, 18.9], [1.611, 4.803, 18.99], [3.923, 3.088, 20.843], [8.313, 0.04, 15.433], [0.235, 1.46, 17.116], [6.74, 8.404, 18.915], [6.44, 3.06, 20.639], [3.949, 4.829, 16.267], [3.236, 4.712, 14.763], [9.437, 6.856, 14.407], [1.564, 1.579, 18.791], [5.808, 4.334, 15.802], [6.898, 4.874, 18.997], [1.334, 8.093, 18.64]]}, "structure_after_r2SCAN": {"cell_angstrom": [10.5, 10.5, 30.0], "elements": "O O O O O Si Si O O O O O O O Si O O Si O O O Si Si Si Si O O Si O O O Si O Si O O O O O O O Si O O O Si O Si O O Si Si O O Si O Si O O Si Si O O O Si O Si O O Si O Si Hf Hf Hf Hf Hf O O O O Hf O O Hf O Hf Hf Hf O O O O Hf O Hf O O O O O O O O O O O O O O O Hf Hf O Hf O Hf O O O Hf O Hf O O O O Hf O Hf O Hf Hf Hf O O O O O O O O O Hf Mo O O Sn O O Sn O O O Sn O O O O Sn Sn O O Mo O Sn O O O O", "tags": "11101111001111100001111010001011000001101101100001000001001011000110000121212121212221212211122211122221221121121221221211112211111121221221221111111111111111111111111111", "positions_angstrom": [[9.902, 8.241, 14.779], [2.338, 7.509, 10.475], [2.189, 4.575, 10.175], [6.349, 4.383, 5.914], [6.867, 8.897, 9.444], [3.164, 7.209, 11.83], [1.904, 4.46, 11.749], [4.738, 7.052, 11.532], [3.03, 7.819, 6.267], [0.044, 4.913, 8.645], [10.362, 0.227, 10.198], [8.052, 3.4, 12.387], [9.096, 9.608, 12.32], [6.351, 5.141, 11.66], [2.666, 10.047, 12.157], [4.617, 9.996, 6.435], [5.6, 1.878, 5.921], [1.66, 4.864, 8.701], [2.139, 3.711, 7.669], [2.394, 5.87, 12.439], [7.411, 7.534, 11.669], [6.56, 3.575, 11.573], [2.47, 8.817, 9.526], [7.954, 4.515, 6.179], [6.216, 6.631, 10.984], [3.749, 8.804, 8.616], [10.024, 2.492, 7.6], [2.183, 3.877, 6.048], [6.562, 2.935, 10.093], [4.959, 3.397, 7.994], [1.126, 10.329, 12.574], [9.557, 3.159, 11.641], [3.728, 3.622, 5.618], [8.817, 10.15, 6.315], [9.662, 0.844, 5.583], [1.021, 2.878, 5.453], [1.15, 9.013, 8.613], [5.432, 2.774, 12.445], [6.378, 6.359, 9.409], [2.187, 6.271, 8.106], [0.286, 4.184, 12.026], [3.993, 2.193, 11.88], [5.723, 0.973, 8.393], [9.561, 8.338, 10.029], [2.682, 10.052, 10.549], [6.803, 7.678, 8.466], [1.872, 5.429, 5.639], [10.202, 9.527, 9.097], [5.679, 7.827, 7.297], [3.661, 0.76, 12.586], [5.149, 3.364, 6.366], [10.038, 2.383, 5.972], [9.385, 9.998, 7.816], [8.171, 4.303, 7.794], [5.798, 0.552, 6.811], [4.148, 2.115, 10.262], [9.48, 3.697, 8.542], [8.848, 3.365, 5.432], [9.872, 1.706, 12.23], [4.233, 8.568, 7.101], [8.899, 8.115, 11.473], [9.266, 3.194, 10.069], [7.244, 10.468, 6.431], [8.555, 5.945, 5.662], [9.135, 7.288, 6.381], [2.737, 3.168, 12.235], [5.34, 2.335, 9.165], [8.223, 7.359, 7.74], [0.26, 7.228, 6.559], [1.817, 6.752, 6.595], [8.934, 8.699, 5.58], [10.265, 0.206, 11.806], [1.478, 0.955, 23.606], [5.869, 4.454, 19.956], [4.072, 2.705, 22.522], [0.591, 7.858, 19.95], [9.321, 6.205, 22.498], [3.868, 2.886, 16.54], [2.956, 4.454, 22.226], [9.946, 4.677, 18.289], [8.201, 4.456, 22.214], [7.856, 3.006, 14.758], [5.443, 2.709, 23.995], [7.885, 9.699, 24.032], [6.737, 0.953, 23.618], [9.615, 9.716, 20.29], [4.073, 6.207, 22.519], [8.358, 2.662, 18.649], [9.319, 9.705, 22.497], [2.63, 2.702, 24.043], [9.265, 9.684, 16.779], [1.717, 6.2, 20.171], [4.378, 6.22, 20.344], [6.738, 4.455, 23.615], [10.688, 2.704, 23.973], [1.482, 4.452, 23.608], [1.648, 9.664, 19.901], [9.94, 1.157, 18.31], [4.457, 0.802, 18.368], [5.482, 0.961, 22.036], [5.483, 7.955, 22.035], [7.886, 6.205, 24.029], [2.628, 6.205, 24.035], [5.517, 6.448, 15.716], [8.202, 7.954, 22.211], [10.73, 0.958, 22.017], [6.889, 6.267, 20.199], [8.782, 2.963, 16.56], [10.73, 7.959, 22.018], [9.792, 7.827, 18.372], [7.553, 1.111, 14.557], [6.739, 7.952, 23.613], [8.331, 6.236, 18.767], [7.886, 2.706, 24.031], [1.482, 7.956, 23.606], [4.67, 4.521, 18.386], [4.071, 9.708, 22.518], [5.442, 9.708, 23.99], [6.857, 9.701, 20.176], [2.627, 9.705, 24.039], [3.139, 9.702, 18.528], [9.636, 6.216, 20.373], [5.78, 0.916, 19.9], [4.297, 9.687, 20.352], [10.689, 6.206, 23.973], [5.442, 6.206, 23.995], [9.615, 2.758, 20.296], [5.711, 7.986, 19.906], [0.502, 6.183, 15.769], [3.21, 6.141, 18.605], [7.765, 6.288, 13.989], [0.664, 4.418, 19.97], [9.319, 2.706, 22.498], [0.629, 1.022, 19.964], [2.954, 0.957, 22.223], [10.73, 4.453, 22.02], [7.325, 0.917, 18.371], [2.957, 7.958, 22.225], [5.48, 4.46, 22.036], [3.031, 8.565, 12.756], [10.686, 9.711, 23.972], [8.201, 0.954, 22.22], [9.933, 7.032, 12.177], [8.358, 9.68, 18.679], [7.114, 7.026, 15.455], [8.304, 6.355, 16.619], [1.209, 2.849, 16.292], [10.866, 8.136, 16.624], [7.123, 8.799, 15.153], [10.266, 0.817, 14.844], [3.309, 2.717, 18.524], [1.635, 9.724, 16.682], [3.332, 5.687, 16.564], [1.674, 2.671, 20.279], [10.428, 4.283, 16.376], [9.559, 4.393, 14.517], [4.339, 8.011, 18.378], [2.099, 4.361, 18.497], [4.381, 2.693, 20.293], [8.748, -0.454, 14.816], [0.615, 0.988, 16.602], [7.208, 7.996, 18.39], [6.892, 2.644, 20.133], [4.444, 4.445, 15.838], [3.89, 4.416, 14.266], [9.87, 6.339, 13.986], [2.007, 1.136, 18.273], [6.296, 3.905, 15.455], [7.392, 4.461, 18.52], [1.795, 7.673, 18.126]]}, "run_times": ["melt and quench of 2 cells with the learned potential PET-MAD, 64 runs (170 atoms): 3,435 to 5,877 s each on 4 vCPUs (AMD EPYC, Intel Xeon).", "r²SCAN relaxation, 128 runs (170 atoms): 149 to 1,060 s each on 16 vCPUs (AMD EPYC, Intel Xeon).", "HSE06 single point, 3 runs (170 atoms): 478 to 799 s each on 16 vCPUs (AMD EPYC, Intel Xeon)."]}